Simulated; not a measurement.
{"formula": "C6H3KN2O4", "space_group": "Cc", "property": "band gap under pressure", "method": {"name": "r²SCAN+rVV10, from cells of slightly less and more volume with the shape and atoms relaxed, at 0 K", "program": "dft", "known_error": "In our tests of r²SCAN on nine mostly stiff crystals without moments, the gap's dE/d ln V was on average 1.0 eV from the measured one and its dE/dP 7 meV per GPa, though a soft crystal's error per GPa can be many times that."}, "notes": ["The remaining notes are on the crystal's structure and ground state.", "The gap in r²SCAN+rVV10 is typically 20 to 30% too narrow, by our tests."], "structure": {"cell": {"a": 4.207, "b": 12.348, "c": 13.736, "beta": 91.99}, "sites": [["K", "4a", 0, -0.0004, 0], ["C", "4a", -0.0008, 0.4406, 0.7489], ["C", "4a", 0.0984, 0.2716, 0.1069], ["C", "4a", 0.1803, 0.2838, 0.8161], ["C", "4a", 0.3156, 0.216, 0.1814], ["C", "4a", 0.3964, 0.2276, 0.8904], ["C", "4a", 0.4977, 0.2753, 0.2488], ["O", "4a", 0.0656, 0.2064, 0.4429], ["O", "4a", 0.0902, 0.3714, 0.1021], ["O", "4a", 0.4045, 0.128, 0.8956], ["O", "4a", 0.4308, 0.2942, 0.5544], ["N", "4a", 0.1784, 0.3919, 0.8177], ["N", "4a", 0.3193, 0.1078, 0.1801], ["H", "4a", -0.0001, 0.4718, 0.2488], ["H", "4a", 0.244, 0.2497, 0.4975], ["H", "4a", 0.4973, 0.363, 0.2487]], "relaxed_in": "r²SCAN+rVV10", "starting_structure": "a measured one from the Crystallography Open Database"}, "values": {"gap_slope_with_pressure_meV_per_GPa": -69.4, "gap_slope_with_log_volume_eV": 1.46, "least_direct_gap_slope_with_log_volume_eV": 1.42, "hydrostatic_bulk_modulus_GPa": 21.0}, "ground_state": {"method": "r²SCAN+rVV10", "program": "dft", "energy_above_hull_meV_per_atom": 185, "band_gap_eV": 2.65, "magnetic_order": "none"}, "notes_on_the_results": {"notes": ["With 2% less and more volume (steps of 0.02 in ln V), and the shape and atoms relaxed, the pressure changes by +0.45 and −0.39 GPa, which is a bulk modulus of 21.0 GPa. Each 1% of volume changes a by 0.63%, b by 0.19% and c by 0.20%, and the angles too.", "The r²SCAN+rVV10 gap changes by −30 meV when squeezed and by +28 meV when stretched, so dE/d ln V is 1.46 eV and dE/dP is −69.4 meV per GPa.", "The least direct gap changes by −30 meV when squeezed and by +27 meV when stretched, so its dE/d ln V is 1.42 eV and its dE/dP is −67.4 meV per GPa."]}, "run_times": {"this_property": ["r²SCAN+rVV10 relaxation in a fixed cell, 9 runs (32 atoms, 108 k-points): from 19 s (1 step) to 73 s (11 steps) on 16 vCPUs (AMD EPYC), summing to 9.1 min.", "r²SCAN+rVV10 single point with band energies, 3 runs (32 atoms, 24 k-points, bands at 54 k-points): 15 to 18 s each on 16 vCPUs (AMD EPYC), summing to 49 s.", "Together these used 2.7 vCPU-hours."]}}